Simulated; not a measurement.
{"formula": "YCo2Zn4", "space_group": "I4/mmm", "property": "orbital make-up of the electronic states", "method": {"name": "r²SCAN, with Löwdin's projections of the states", "program": "our DFT code", "known_error": "In our tests on 61 crystals, our DFT code and VASP agreed within 0.05 eV on a centre and 1 point on a share nine times in ten, but another choice of orbitals often changes a share by 10 to 60% of itself, and typically moves a centre by 0.1 eV, or by 0.3 for an early metal's d and 0.7 for a metal's p."}, "notes": ["Our DFT code projects the states on free atoms' orbitals, made orthogonal by Löwdin's method, and our own script averages over energy, so counts and shares are approximate.", "A shell's centre is the mean energy of the middle 80% of its filled states, over all its element's atoms, and its marks are the means around their 10% and 90% points. Its count includes its share of the bonds, so a formally empty shell has one too.", "In our tests against measurement (in arXiv:1505.05245 and arXiv:2007.11150), r²SCAN put the d states of Zn and Cd 1.6 to 3.2 eV too high.", "Energies are from the Fermi level, and states are counted down to −12 eV, or −17 for Y 4d and Zn 3d. A shell may have gaps between its marks, so its centre is a mean and needn't be a level. Weight in a distant band can pull a mark far out, and the centre too.", "Densities of states are of both spins, and are converged to about 5%, except beside narrow peaks and in dips. Those at the Fermi level are averaged over about 0.1 eV, so beside a steep edge they take in its tail.", "The rest of the states lies in shells that aren't named, such as most elements' outer s, or in no orbital, as between the atoms. Most metals' empty p shells aren't projected on, so their neighbours' counts and shares take in part of that weight.", "The d shell of Y is wide enough to take in part of the neighbours' states, so its weight in the filled states and at the Fermi level can be too high.", "The remaining notes are on the crystal's structure and ground state.", "r²SCAN puts the magnetic metals Cr, Fe and Co too low in energy beside many of their compounds, so one that has been made can seem unstable, most of all where that element is among its competing phases.", "r²SCAN can give a metal moments that are too large, or that the real one lacks, and can choose the wrong order."], "values": {"filled_shells": {"Y 4d": {"electrons_per_atom": 3.0, "centre_eV": -2.61, "lower_mark_eV": -6.8, "upper_mark_eV": -0.5}, "Co 3d": {"electrons_per_atom": 7.9, "centre_eV": -2.27, "lower_mark_eV": -3.9, "upper_mark_eV": -0.7}, "Zn 3d": {"electrons_per_atom": 9.9, "centre_eV": -7.49, "lower_mark_eV": -7.9, "upper_mark_eV": -6.9}}, "states_at_the_fermi_level_per_eV_per_atom": 0.4, "mean_states_per_eV_per_atom_in_ranges_from_the_fermi_level": {"−1.5 to 0 eV": 0.75, "−0.3 to 0 eV": 0.45, "0 to 0.3 eV": 0.33, "0 to 1.5 eV": 0.55}, "shares_at_the_fermi_level_percent": {"Co 3d": 48, "Y 4d": 18, "Zn 3d": 2, "the rest": 33}, "states_at_the_fermi_level_per_eV_per_atom_of_its_element": {"Y 4d": 0.49, "Co 3d": 0.67, "Zn 3d": 0.011}}, "structure": {"cell": {"a": 6.472, "c": 4.902}, "sites": [["Y", "2a", 0, 0, 0], ["Co", "4d", 0, 0.5, 0.25], ["Zn", "8h", 0.3069, 0.3069, 0]], "relaxed_in": "r²SCAN", "starting_structure": "a calculated one from the Alexandria database"}, "ground_state": {"method": "r²SCAN", "program": "our DFT code", "energy_above_hull_meV_per_atom": 56, "magnetic_order": "antiferromagnetic"}, "notes_on_the_results": {"notes": ["Within 1.5 eV of the Fermi level the density of states, per eV and atom and averaged over about 0.1 eV, is highest (1.16) at +1.15 eV. It stays above half of that from +0.88 to +1.43 eV. Within 1.5 eV of the Fermi level it is lowest (0.25) at +0.40 eV."]}, "run_times": {"this_property": ["Our DFT code, r²SCAN single point with density of states (28 atoms, 8×8×8 k-mesh, 14×14×14 k-mesh for the density of states, spin-polarised): 5.8 min on 16 vCPUs (AMD EPYC)."]}}